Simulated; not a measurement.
{"formula": "Sb", "space_group": "R-3m", "property": "relaxed structure and ground state", "method": {"name": "r²SCAN+D4", "program": "dft", "in_general": "The crystal is relaxed with density functional theory in a plane-wave PAW code, using r²SCAN+D4, with spin. That is r²SCAN, a meta-GGA functional, with the D4 correction for dispersion forces. DFT starts from a learned potential's guess (PET-MAD or PET-OMat) where that lies near the starting structure, and from the starting structure too where the guess goes far. A few collinear magnetic orders are tried wherever a moment survives, and the relaxation keeps the starting symmetry unless such an order lowers it. All this is at 0 K, for perfectly ordered crystals, without zero-point energy, spin–orbit coupling or a Hubbard U. D4 adds an attraction between pairs of atoms, whose strength goes by their elements, their numbers of neighbours and their estimated charges, and a term for triples. For many elements the pairs' strength can change abruptly with the number of neighbours, which put steps of up to 40 meV per atom in the energies of their measured crystals as we scaled the cells. Such steps turned up with Be, Na, Mg, K, Ca, Cr, Mn, Fe, Co, Ni, Rb, Sr, Tc, Ru, Pd, In, Sn, Cs, Ba, Eu, Re, Os, Tl and Pb, though seldom with some of them. Smaller ones, of up to about 7 meV per atom, also turned up with some of the other elements, most often Mo and W."}, "structure": {"cell": {"a": 4.327, "c": 11.399}, "sites": [["Sb", "6c", 0, 0, 0.2328]], "relaxed_in": "r²SCAN+D4", "starting_structure": "a measured one from the Crystallography Open Database", "before_relaxation": {"space_group": "R-3m", "cell": {"a": 4.308, "c": 11.274}, "sites": [["Sb", "6c", 0, 0, 0.2335]]}}, "values": {"volume_Å3_per_atom": 30.8, "density_g_per_cm3": 6.56, "formation_energy_eV_per_atom": 0.003, "band_gap_eV": 0.0, "magnetic_order": "none"}, "measured": ["Measured at 299 K: a = 4.308 Å and c = 11.274 Å (Schiferl and Barrett, Journal of Applied Crystallography, 1969; COD 9009655). The relaxed volume is 2.0% larger. In the measured cell, the relaxed fractional coordinates put every atom within 0.01 Å of its measured place."], "notes_on_the_results": {"notes": ["Relaxed Sb: space group R-3m, 2 atoms in the primitive cell, 30.80 Å³ per atom, 6.56 g/cm³", "Neighbours: Sb has 6 Sb (3 at 2.92 and 3 at 3.39 Å) [octahedron, uneven bonds, angles 79 to 96°].", "The strongest bonds, judged by their lengths, form layers, and the shortest contact between those is Sb–Sb at 3.39 Å.", "Formation energy: 0.003 eV per atom, from rhombohedral Sb (space group R-3m).", "Magnetism: no moments survive from a start with parallel spins.", "Band gap (r²SCAN+D4): none, as the valence and conduction bands overlap, by at least 0.35 eV. The density of states at the Fermi level, averaged over about 0.1 eV, is 0.07 per eV per atom."]}, "run_times": {"this_calculation": ["r²SCAN+D4 single point (2 atoms, 162 k-points, spin-polarised): 5 s on 4 vCPUs (Intel Xeon).", "r²SCAN+D4 relaxation, 3 runs (2 atoms): from 11 s (320 k-points, 7 steps) to 52 s (15×15×15 k-mesh, 5 steps) on 4 vCPUs (Intel Xeon), summing to 97 s.", "r²SCAN+D4 single point with band energies, 4 runs (2 atoms, 9×9×9 k-mesh): from 2 s (bands at 35 k-points) to 18 s (bands at 1,314 k-points) on 4 vCPUs (Intel Xeon), summing to 30 s.", "Together these used 8.8 vCPU-minutes."]}}